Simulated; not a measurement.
{"formula": "YbFe4P12", "space_group": "Im-3", "property": "magnetic moments under pressure", "method": {"name": "r²SCAN, from cells of slightly less and more volume with the shape and atoms relaxed, at 0 K", "program": "dft", "known_error": "In our tests of r²SCAN on three strongly magnetic metals, the net moment's fall with pressure was within 12% of the measured one in two of them, but three times too small in YFe₂, and in 29 crystals whose d ln m/d ln V was 1 or more, another meta-GGA found no magnetic order in half, and typically differed by a factor of two in the rest."}, "notes": ["The values leave out spin–orbit coupling.", "The remaining notes are on the crystal's structure and ground state.", "r²SCAN binds trivalent Yb too weakly, by about 0.6 eV for each Yb atom beyond its usual error, and divalent YbCl₂ by 0.4, in our tests against measurement. It also puts Yb's filled 4f levels too high, which narrows the gap of a compound of divalent Yb or closes it. r²SCAN puts the magnetic metals Cr, Fe and Co too low in energy beside many of their compounds, so one that has been made can seem unstable, most of all where that element is among its competing phases."], "caution": "The crystal's structure or ground state is in some doubt; see the notes after the results.", "values": {"log_moment_slope_with_log_volume": 3.55, "hydrostatic_bulk_modulus_GPa": 158}, "measured": ["Measured: bulk modulus 167 GPa (filled skutterudite, high-pressure X-ray diffraction)."], "structure": {"cell": {"a": 7.761}, "sites": [["Yb", "2a", 0, 0, 0], ["Fe", "8c", 0.25, 0.25, 0.25], ["P", "24g", 0, 0.149, 0.3518]], "relaxed_in": "r²SCAN", "starting_structure": "a calculated one from the Materials Project"}, "ground_state": {"method": "r²SCAN", "program": "dft", "energy_above_hull_meV_per_atom": 3, "magnetic_order": "ferromagnetic"}, "notes_on_the_results": {"notes": ["With 2% less and more volume (steps of 0.02 in ln V), and the shape and atoms relaxed, in the same magnetic order, the pressure changes by +3.29 and −3.02 GPa, which is a bulk modulus of 158 GPa.", "The integral of the spin density's size, which is 0.14 μB per atom, changes by −7.69% when squeezed and by +6.51% when stretched, so d ln m/d ln V is 3.55. The net moment changes by −0.098 and +0.067 μB per formula unit.", "The remaining notes are on the crystal's structure and ground state.", "DFT often gives a metal weak moments that the real one lacks, so this one's may not be real."]}, "run_times": {"this_property": ["r²SCAN relaxation in a fixed cell, 3 runs (17 atoms, 8×8×8 k-mesh, spin-polarised, 3 steps): 70 to 94 s each on 16 vCPUs (AMD EPYC), summing to 4.1 min."]}}